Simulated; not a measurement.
{"formula": "Li4(OH)3Br", "space_group": "P2_1/m", "property": "band gap under pressure", "method": {"name": "r²SCAN, from cells of slightly less and more volume with the shape and atoms relaxed, at 0 K", "program": "dft", "known_error": "In our tests of r²SCAN on nine mostly stiff crystals without moments, the gap's dE/d ln V was on average 1.0 eV from the measured one and its dE/dP 7 meV per GPa, though a soft crystal's error per GPa can be many times that."}, "notes": ["The remaining notes are on the crystal's structure and ground state.", "The gap in r²SCAN is typically 20 to 30% too narrow, by our tests."], "values": {"gap_slope_with_pressure_meV_per_GPa": 97.6, "gap_slope_with_log_volume_eV": -2.08, "least_direct_gap_slope_with_log_volume_eV": -2.08, "hydrostatic_bulk_modulus_GPa": 21.3}, "structure": {"cell": {"a": 5.385, "b": 7.536, "c": 6.489, "beta": 93.14}, "sites": [["Li", "2e", 0.0732, 0.25, 0.4226], ["Li", "2e", 0.4007, 0.25, 0.19], ["Li", "4f", 0.3503, 0.5216, 0.6339], ["O", "2e", 0.7543, 0.25, 0.2669], ["O", "4f", 0.2896, 0.0552, 0.3539], ["H", "2e", 0.8351, 0.25, 0.1378], ["H", "4f", 0.1948, 0.5301, 0.272], ["Br", "2e", 0.1704, 0.25, 0.8339]], "relaxed_in": "r²SCAN", "starting_structure": "a measured one from the Crystallography Open Database"}, "ground_state": {"method": "r²SCAN", "program": "dft", "energy_above_hull_meV_per_atom": 0, "band_gap_eV": 5.23, "magnetic_order": "none"}, "notes_on_the_results": {"notes": ["With 2% less and more volume (steps of 0.02 in ln V), and the shape and atoms relaxed, the pressure changes by +0.45 and −0.40 GPa, which is a bulk modulus of 21.3 GPa. Each 1% of volume changes a by 0.24%, b by 0.38% and c by 0.41%, and the angles too.", "The r²SCAN gap changes by +43 meV when squeezed and by −40 meV when stretched, so dE/d ln V is −2.08 eV and dE/dP is 97.6 meV per GPa.", "The gap stays direct, so the least direct gap has nearly the same slope."]}, "run_times": {"this_property": ["r²SCAN relaxation in a fixed cell, 9 runs (22 atoms, 144 k-points): from 6 s (2 steps) to 16 s (4 steps) on 16 vCPUs, summing to 1.8 min.", "r²SCAN single point with band energies, 3 runs (22 atoms, bands at 59 k-points): from 5 s (45 k-points) to 8 s (36 k-points) on 16 vCPUs, summing to 18 s.", "Together these used 33 vCPU-minutes."]}}